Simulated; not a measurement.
{"formula": "Ta6Mo5Mn", "space_group": "Immm", "property": "relaxed structure and formation energy", "method": {"name": "r²SCAN", "program": "dft", "known_error": "On magnetic metals in our tests, it missed measured formation enthalpies by 0.08 eV per atom and volumes by 2% on average. Its competing phases and elements may have used any of our builds. Put on one zero, their energies agreed within 0.13 meV per atom in nine of ten, but about one magnetic run in fifty ended in another state."}, "notes": ["A learned potential took the relaxation's first steps, and DFT finished it. No distortion of lower symmetry was looked for, except any that an order of spins or orbitals brings, so the crystal may be unstable against one.", "The values with spin–orbit coupling rest on a further run, with no atom moved and the spins started along c. All the others leave it out.", "The hull is built from a list of measured and predicted phases of these elements, in the same method. Most of those were relaxed by a learned potential and then loosely by DFT, which in a few left the potential's cell as it was.", "In our tests the cohesive energies of 22 transition metals missed by 0.4 eV per atom on average, and a compound carries its elements' errors in proportion.", "The states at the Fermi level are averaged over about 0.1 eV.", "A label such as Ta1 counts that element's sites, in the structure's order.", "The formation energy is relative to bcc Ta, bcc Mo and antiferromagnetic δ-Mn (lower in r²SCAN than its usual form).", "Our list of phases has no other structure of this formula, so none was compared.", "r²SCAN can give a metal moments that are too large, or that the real one lacks, and can choose the wrong order."], "values": {"formation_energy_eV_per_atom": -0.163, "energy_above_hull_meV_per_atom": 25, "cohesive_energy_eV_per_atom": 6.76, "band_gap_eV": 0.0, "states_at_fermi_level_per_eV_per_atom": 0.63, "unenhanced_sommerfeld_coefficient_mJ_per_K2_per_mol_of_atoms": 1.48, "density_g_per_cm3": 13.61, "volume_Å3_per_atom": 16.48, "magnetic_order": "antiferromagnetic", "kind_of_order_is_decided_in_this_method": true, "net_moment_μB_per_formula_unit": 0.0, "formation_energy_with_spin_orbit_eV_per_atom": -0.171, "band_gap_with_spin_orbit_eV": 0.0, "states_at_fermi_level_with_spin_orbit_per_eV_per_atom": 0.62, "dimensions_of_bonding": 3, "is_polar": false, "nearest_neighbours_Å": {"Ta–Mo": 2.75, "Ta–Mn": 2.79}, "neighbours": {"Ta1": "6 Mo (2 at 2.75, 2 at 2.76 and 2 at 2.77 Å), 2 Mn at 2.79 Å and 6 Ta (1 at 3.16, 4 at 3.22 and 1 at 3.26 Å)", "Ta2": "7 Mo (3 at 2.77, 3 at 2.78 and 1 at 2.81 Å), 1 Mn at 2.80 Å and 6 Ta (3 at 3.18, 2 at 3.22 and 1 at 3.23 Å)", "Mo1": "8 Ta (4 at 2.76 and 4 at 2.78 Å), 2 Mn at 3.21 Å and 4 Mo at 3.21 Å", "Mo2": "8 Ta at 2.77 Å and 6 Mo (4 at 3.21 and 2 at 3.24 Å)", "Mo3": "8 Ta (2 at 2.75, 4 at 2.78 and 2 at 2.81 Å), 2 Mn at 3.16 Å and 4 Mo (2 at 3.21 and 2 at 3.24 Å)", "Mn": "8 Ta (4 at 2.79 and 4 at 2.80 Å) and 6 Mo (4 at 3.16 and 2 at 3.21 Å)"}, "lowest_mixture_of_other_formulas": [{"formula": "TaMo", "space_group": "Pm-3m", "share_of_atoms": 0.833, "formation_energy_eV_per_atom": -0.199, "structure_is_from": "OQMD"}, {"formula": "TaMn", "space_group": "Pm-3m", "share_of_atoms": 0.167, "formation_energy_eV_per_atom": -0.131, "structure_is_by_analogy": true}], "energy_above_that_mixture_meV_per_atom": 25}, "structure": {"cell": {"a": 4.527, "b": 6.416, "c": 13.613}, "sites": [["Ta", "4g", 0, 0.2459, 0], ["Ta", "8l", 0, 0.252, 0.3323], ["Mo", "2b", 0, 0.5, 0.5], ["Mo", "4i", 0, 0, 0.1673], ["Mo", "4j", 0.5, 0, 0.3375], ["Mn", "2c", 0.5, 0.5, 0]], "relaxed_in": "r²SCAN", "before_relaxation": {"source": "a calculated one from the Alexandria database", "space_group": "Immm", "cell": {"a": 4.528, "b": 6.412, "c": 13.64}, "sites": [["Ta", "4g", 0, 0.2544, 0], ["Ta", "8l", 0, 0.2478, 0.3354], ["Mo", "2b", 0, 0.5, 0.5], ["Mo", "4i", 0, 0, 0.1664], ["Mo", "4j", 0.5, 0, 0.3346], ["Mn", "2c", 0.5, 0.5, 0]]}}, "notes_on_the_results": {"notes": ["The relaxed crystal is itself among the listed phases, one from Alexandria."]}, "run_times": {"relaxation_and_ground_state": ["The learned potential PET-OMat, first guess at the structure, which DFT may not use (12 atoms): 11 s on 4 vCPUs (Intel Xeon).", "r²SCAN single point, 10 runs: from 16 s (12 atoms, 240 k-points, light settings) to 6.5 min (24 atoms, 240 k-points, spin-polarised) on 4 vCPUs, summing to 11 min.", "r²SCAN single point, 3 runs (24 atoms, spin-polarised, light settings): from 27 s (96 k-points) to 37 s (120 k-points) on 16 vCPUs, summing to 93 s.", "r²SCAN relaxation, 2 runs (12 atoms, 4 steps): 35 s (192 k-points) and 2.3 min (480 k-points, spin-polarised) on 4 vCPUs.", "r²SCAN relaxation, 3 runs: from 17 s (12 atoms, 480 k-points, 4 steps) to 73 s (24 atoms, 108 k-points, spin-polarised, 7 steps) on 16 vCPUs, summing to 1.9 min.", "r²SCAN relaxation (24 atoms, 240 k-points, spin-polarised, 4 steps): 6 s on one H100 GPU.", "r²SCAN single point with band energies (24 atoms, 240 k-points, bands at 172 k-points, spin-polarised): 75 s on 16 vCPUs (AMD EPYC).", "r²SCAN single point with density of states (24 atoms, 50 k-points, 400-point k-mesh for the density of states, spin-polarised): 66 s on 16 vCPUs (AMD EPYC).", "r²SCAN+SOC single point with density of states (24 atoms, 50 k-points, 400-point k-mesh for the density of states): 2.6 min on 16 vCPUs (AMD EPYC).", "Together these used 3.2 vCPU-hours and 6 s of an H100."]}}